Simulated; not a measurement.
{"material": "amorphous W₇₆La₂₄", "nominal_atomic_percent": {"La": 24.0, "W": 76.0}, "how_its_cells_were_made": "The learned potential PET-MAD-S 1.6 cooled 6 melts of about 100 atoms (starting temperature 2700 to 2900 K) at 21 to 23 K/ps, with its pressure corrected to DFT's, to 45% of their starting temperature, and then to 300 K in a few ps. VASP, in r²SCAN at one k-point, without spin, then relaxed each glass's atoms and volume at 0 K. So fast a quench leaves more disorder than a real glass has, and the composition may really crystallise or unmix.", "caution": "Some of these results are doubtful; see the notes after them.", "cell": "Number 5 of 6. One cell's values scatter about the glass's.", "atoms_in_the_cell": {"La": 24, "W": 76}, "structure": {"method": "A learned potential's quench, relaxed in r²SCAN by VASP.", "cubic_cell_side_angstrom": 13.095, "positions_angstrom": {"La": [[0.78, 1.19, 0.09], [9.73, 5.47, 4.97], [5.71, 1.75, 2.74], [6.14, 1.23, 8.57], [6.79, 3.89, 5.66], [11.61, 10.7, 11.62], [11.62, 1.83, 6.97], [8.24, 4.08, 1.69], [7.61, 11.18, 10.8], [4.32, 1.56, 12.51], [11.05, 0.34, 2.38], [7.42, 12.29, 0.74], [6.27, 4.02, 10.38], [0.22, 5.23, 0.44], [8.85, 0.89, 5.04], [9.36, 5.44, 11.69], [13.02, 3.95, 10.16], [0.36, 12.08, 8.67], [9.66, 11.66, 8.04], [9.94, 10.62, 1.68], [2.52, 1.6, 9.45], [1.59, 3.36, 6.94], [9.46, 3.52, 8.53], [13.05, 3.25, 3.68]], "W": [[7.16, 7.58, 10.78], [3.26, 6.85, 0.37], [5.6, 9.13, 12.87], [12.17, 8.55, 1.7], [9.65, 8.36, 10.04], [4.6, 4.1, 7.39], [6.02, 13.0, 5.81], [3.48, 12.74, 7.21], [8.44, 8.78, 4.22], [5.8, 8.98, 4.37], [5.02, 10.92, 2.25], [3.51, 4.0, 4.43], [0.68, 11.01, 1.09], [5.66, 6.49, 8.51], [3.18, 4.94, 9.38], [7.36, 10.39, 6.16], [10.94, 8.56, 4.12], [3.12, 8.29, 4.87], [12.52, 6.45, 3.38], [7.46, 8.96, 8.43], [10.84, 6.33, 8.64], [1.47, 0.6, 5.7], [10.89, 5.5, 1.64], [9.63, 8.51, 6.86], [0.56, 8.58, 4.46], [12.29, 7.26, 10.74], [2.75, 1.73, 2.98], [7.19, 7.33, 6.2], [5.34, 4.55, 13.07], [7.09, 11.54, 3.85], [2.4, 5.93, 3.18], [10.85, 7.61, 12.88], [3.69, 12.77, 4.24], [3.17, 9.12, 11.36], [3.08, 10.3, 8.27], [12.09, 10.11, 6.25], [4.5, 7.93, 2.4], [2.92, 3.94, 1.48], [3.12, 6.28, 6.97], [6.95, 6.68, 3.41], [11.99, 7.37, 6.34], [11.82, 9.01, 8.66], [4.88, 6.3, 5.08], [1.59, 8.09, 2.11], [1.1, 6.11, 5.44], [1.84, 6.57, 11.14], [8.5, 8.78, 12.69], [5.33, 9.29, 9.94], [2.55, 10.42, 3.29], [1.58, 11.11, 5.68], [4.42, 10.77, 5.65], [8.26, 6.33, 8.44], [3.23, 7.73, 9.11], [1.03, 12.88, 3.25], [1.27, 8.72, 7.2], [6.47, 6.76, 0.53], [4.95, 8.65, 7.08], [5.82, 11.31, 8.06], [3.05, 12.58, 1.38], [4.71, 6.65, 11.22], [1.99, 11.45, 11.84], [12.56, 10.78, 3.54], [12.07, 12.58, 5.41], [4.7, 11.57, 12.51], [9.18, 7.31, 1.94], [2.97, 4.24, 11.92], [7.11, 9.16, 1.91], [0.81, 8.61, 12.65], [0.96, 9.17, 9.95], [12.17, 4.87, 6.98], [0.73, 6.44, 8.47], [4.2, 1.84, 5.8], [9.88, 10.96, 4.91], [5.04, 5.14, 2.46], [4.02, 11.9, 9.97], [3.08, 9.79, 0.76]]}}, "density": {"method": "The volume that VASP's r²SCAN gave after the learned potential's quench.", "known_error": "Against 31 measured amorphous metals it was 3% high on average, and its root-mean-square error in a change was 9%.", "g_per_cm3": 12.8}, "resistivity": {"method": "Calculated by the Kubo–Greenwood formula, in r²SCAN without spin, by our plane-wave PAW DFT code, at 500 eV on a shifted 3×3×3 mesh. The formula's delta function is broadened to a half-width of 0.1 eV at 1/e of its height. The conductivity is averaged over the axes. The structure is VASP's relaxed one, with no thermal motion, so the temperature enters only by the Fermi function. Spin–orbit coupling, localisation beyond the cell, and a real sample's impurities, voids and surfaces are left out.", "known_error": "It narrowly missed our bar on 93 measured amorphous metals with under 40% of Mn, Fe and Co. It was about 10% low on average, and the root-mean-square error of the logarithm was 26% (32% among films), against 53% for one constant. By a split made afterwards, the 71 that are based on transition metals give 21% against 28%, with 83% of clearly different pairs in the right order, where our bar is 85%. All ten that measure over 300 µΩ cm came out at 0.4 to 0.7 of that. Only one of the 93 held nitrogen, and none was a boride or phosphide of an early transition metal.", "cautions": ["Some of these results are doubtful; see the notes after them."], "at_300_k_microohm_cm": 158.0, "at_other_broadenings_microohm_cm": {"0.05 eV": 171.0, "0.2 eV": 154.0, "0.4 eV": 150.0}, "notes_on_the_results": {"cautions": ["In this cell, the program found no broadening at which the conductivity is level at 300 K.", "Among the checked alloys that were calculated at 100 to 200 µΩ cm, one constant did as well as this method (22%), so a small difference from another such alloy may not be real."]}}, "density_of_states": {"method": "Our sums over the same levels, in r²SCAN without spin, by our plane-wave PAW DFT code, each broadened by exp(−x²/s²) with s = 0.15 eV, and counting both spins.", "known_error": "It wasn't checked against measurements. A measured Sommerfeld coefficient is larger than the bare one, by the electrons' coupling to vibrations and spins.", "at_the_fermi_level_per_ev_and_atom": 0.89}, "notes_on_the_results": {"caution": ["Some or all of this alloy's cells have partly unmixed, into domains about as wide as a cell. So the values can depend on the cell's size, and needn't be a uniform glass's."]}, "run_times": ["r²SCAN ground state and Kubo–Greenwood sums in our DFT code (100 atoms): 550 s on 16 vCPUs (AMD EPYC)."]}